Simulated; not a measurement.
{"formula": "Ca6Pt2Au", "space_group": "Immm", "property": "electric field gradients and quadrupole couplings", "method": {"name": "r²SCAN", "program": "dft", "known_error": "These runs use's own PAW data, which differ from the ground state's."}, "notes": ["The gradients are for atoms at rest. Vzz is the tensor's principal value of largest size. A coupling is the size of eQVzz/h, for the isotope's tabulated quadrupole moment Q (Stone, IAEA, INDC(NDS)-0833, 2021). A site's number counts its element's sites in the structure's order.", "Spin–orbit coupling is left out, which can move the gradients at and beside Pt and Au. In our tests it moved some heavy elements' by next to nothing, and Bi's in Bi₂Se₃ by over half.", "We haven't compared a gradient at Pt with measurement, so the known error doesn't cover it."], "caution": "Some of these results are doubtful; see the notes after them.", "values": {"sites": {"Ca1": {"Vzz_1e21_V_per_m2": -0.51, "asymmetry": 0.52, "isotope": "43Ca", "quadrupole_coupling_size_MHz": 0.504, "highest_NQR_line_MHz": 0.105}, "Ca2": {"Vzz_1e21_V_per_m2": 0.45, "asymmetry": 0.19, "isotope": "43Ca", "quadrupole_coupling_size_MHz": 0.448, "highest_NQR_line_MHz": 0.096}, "Pt": {"Vzz_1e21_V_per_m2": -1.32, "asymmetry": 0.56}, "Au": {"Vzz_1e21_V_per_m2": 2.56, "asymmetry": 0.13, "Vzz_axis": "along a", "isotope": "197Au", "quadrupole_coupling_size_MHz": 33.8, "highest_NQR_line_MHz": 16.9}}}, "structure": {"cell": {"a": 4.966, "b": 7.028, "c": 14.856}, "sites": [["Ca", "4g", 0, 0.2422, 0], ["Ca", "8l", 0, 0.2541, 0.33], ["Pt", "4i", 0, 0, 0.1666], ["Au", "2c", 0.5, 0.5, 0]], "relaxed_in": "r²SCAN", "starting_structure": "a calculated one from the Alexandria database"}, "ground_state": {"method": "r²SCAN", "program": "dft", "energy_above_hull_meV_per_atom": 38, "magnetic_order": "none"}, "notes_on_the_results": {"notes": ["At Au, a coarser mesh of k-points changes the gradient by 6%.", "By Löwdin's projections in the DFT code, Au's d orbitals hold 9.69 electrons, and dxy + dx²−y² − (dxz + dyz)/2 − dz² is 0.00, with z along the axis of Vzz. These counts move charge from anions to cations, so they compare only between sites with like neighbours, and to about 0.03 electron. A positive imbalance makes Vzz more positive, but uneven p orbitals, which aren't counted, often outweigh it.", "The gradient at Pt is what is left of large parts that cancel.", "The gradient at Au is less sure than the known error says. Those of linear gold(I) were 11 to 38% too small, and those of square-planar gold(III) up to 1.9 mm/s off, most of all where the measured one is near zero.", "At Ca1, Ca2 and Pt, a coarser mesh of k-points may change the gradient by up to a quarter, or by 0.04 × 10²¹ V/m² where it is small."]}, "run_times": {"this_property": ["r²SCAN single point with electric field gradients (9 atoms, 1,536 k-points): 1.7 min on 4 vCPUs (Intel Xeon).", "r²SCAN single point with electric field gradients on a coarser k-mesh as a check (9 atoms, 960 k-points): 2.6 min on 4 vCPUs (Intel Xeon).", "r²SCAN single point (9 atoms, 360 k-points): 24 s on 4 vCPUs (AMD EPYC).", "Together these used 19 vCPU-minutes."]}}